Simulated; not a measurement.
{"material": "3 layers of BN, stacked as Ab Bc Ca, with added electrons or holes", "series": ["3 layers of BN, stacked as Ab Bc Ca: the density of added electrons changes"], "method": "Plane-wave PAW DFT in VASP, for free-standing layers, in r²SCAN+rVV10, rev-vdW-DF2, rev-vdW-DF2 with spin–orbit coupling and LDA at 550 eV and 36×36 k-points. Each method's structures were relaxed with no field or carriers, and their atoms are held, so only the electrons respond. Electrons are added, or for a negative density taken away, with Fermi–Dirac fillings at 300 K and a truncated Coulomb interaction. So their field is the same on both sides, as between two distant, equal gates. A point is null where that field would pull the electrons out into the vacuum. Energies are the electrons' free energies. There is no magnetism, and spin–orbit coupling only where it's named, though it can decide which valleys the carriers fill. VASP's BRMIX warning comes at the first mixing, since the runs start from neutral atoms. Each layer's type of structure is assumed, and it may never have been made in that form. The FFT grids are set by hand, so that compared runs share them, and VASP warns wherever one is under its accurate size.", "definitions": "A stacking's letters are its planes' sites from the bottom, with capitals for the anions and a space between layers. The potential's step is the electrostatic potential in the vacuum above less that below, and so is positive where the dipole points up. With carriers, each side's sloping potential is carried on to the plane midway between the outermost atoms. Each list runs over the stated points.", "known_errors": ["Against measurements, r²SCAN+rVV10's mean absolute error, as a share of their mean, is 38% for the steps of MoS₂'s and WSe₂'s bilayers with up to 5×10¹² carriers/cm² (Deb et al., arXiv:2206.12215; 9 values, mostly too high; 82% in changes between like cases, with 8 of 13 the right way; mark missed). The marks are our own, and were set beforehand. In rev-vdW-DF2 with spin–orbit coupling the error is 52%, with 13 of those changes the right way. Those devices had one gate, where this calculation has two, and their authors warn that the probe underestimates the step under a gate.", "With the atoms held, the lattice's own response is missing."], "added_electrons_1e13_per_cm2": [-3, -1, -0.3, 0], "stack": {"potential's_step_mV": {"r²SCAN+rVV10": [17.5, 84.0, 180.2, 237.6], "rev-vdW-DF2": [22.7, 109.6, 216.3, 273.9], "rev-vdW-DF2 with spin–orbit coupling": [22.7, 109.6, 216.3, 273.9], "LDA": [28.7, 136.2, 243.5, 299.0]}, "carriers'_share_on_each_layer_from_the_bottom": {"r²SCAN+rVV10": [[0.57, 0.18, 0.25], [0.75, 0.19, 0.06], [0.87, 0.12, 0.01], null], "rev-vdW-DF2": [[0.6, 0.18, 0.22], [0.8, 0.16, 0.04], [0.9, 0.09, 0.01], null], "rev-vdW-DF2 with spin–orbit coupling": [[0.6, 0.18, 0.22], [0.8, 0.16, 0.04], [0.9, 0.09, 0.01], null], "LDA": [[0.62, 0.2, 0.19], [0.81, 0.16, 0.03], [0.9, 0.1, 0.01], null]}, "Fermi_level_over_the_carriers'_band_edge_meV": {"r²SCAN+rVV10": [2.0, 29.0, 56.0, null], "rev-vdW-DF2": [0.0, 26.0, 54.0, null], "rev-vdW-DF2 with spin–orbit coupling": [0.0, 26.0, 54.0, null], "LDA": [1.0, 26.0, 54.0, null]}}, "r²SCAN+rVV10_structure_of_the_stack": {"cell_A": [[2.1632, -1.2489, 0.0], [2.1632, 1.2489, 0.0], [0.0, 0.0, 21.0]], "fractional_positions": {"N": "0.0000 0.0000 0.3438; 0.3333 0.3333 0.5000; 0.6667 0.6667 0.6562", "B": "0.3333 0.3333 0.3438; 0.6667 0.6667 0.5000; 0.0000 0.0000 0.6562"}}, "run_times": ["r²SCAN+rVV10 relaxation in VASP, 3 runs (2 to 6 atoms): 38 to 393 s each on 8 vCPUs (AMD EPYC).", "r²SCAN+rVV10 single point with carriers in VASP, 4 runs (6 atoms): 114 to 137 s each on 32 vCPUs (AMD EPYC, Intel Xeon).", "rev-vdW-DF2 relaxation in VASP, 2 runs (2 to 6 atoms): 56 to 284 s each on 8 vCPUs (AMD EPYC, Intel Xeon).", "rev-vdW-DF2 single point with carriers in VASP, 4 runs (6 atoms): 53 to 136 s each on 32 vCPUs (AMD EPYC, Intel Xeon).", "rev-vdW-DF2 single point with carriers and spin–orbit coupling in VASP, 4 runs (6 atoms): 370 to 525 s each on 32 vCPUs (AMD EPYC).", "LDA relaxation in VASP, 2 runs (2 to 6 atoms): 17 to 138 s each on 8 vCPUs (AMD EPYC).", "LDA single point with carriers in VASP, 4 runs (6 atoms): 52 to 61 s each on 32 vCPUs (AMD EPYC, Intel Xeon)."]}